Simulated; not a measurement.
{"formula": "EuSiN2", "space_group": "I-42d", "property": "magnetic ground state among collinear orders", "method": {"name": "r²SCAN", "program": "dft", "known_error": "On compounds whose moments are Eu's in our tests, it told rightly whether a magnet has a net moment or is an antiferromagnet in 40 of 65, gave a net moment to 25 of the 51 antiferromagnets, and gave moments to all 6 that have no magnetic order. Its competing phases and elements may have used any of our builds. Put on one zero, their energies agreed within 0.13 meV per atom in nine of ten, but about one magnetic run in fifty ended in another state."}, "notes": ["The moments are spins alone, and a site's is that within a sphere whose radius is about 0.4 of its atom's shortest bond.", "r²SCAN can make the volume of a compound of divalent Eu 5% too small.", "r²SCAN puts europium's filled 4f states too high, so the real gap may be much wider than r²SCAN's."], "caution": "Some of these results are doubtful; see the notes after them.", "structure": {"cell": {"a": 5.39, "c": 7.096}, "sites": [["Eu", "4a", 0, 0, 0], ["Si", "4b", 0, 0, 0.5], ["N", "8d", 0.3735, 0.25, 0.125]], "relaxed_in": "r²SCAN", "starting_structure": "a calculated one from the Open Quantum Materials Database"}, "values": {"magnetic_order": "ferromagnetic", "kind_of_order_is_decided_in_this_method": true, "net_moment_μB_per_formula_unit": 7.0, "magnetisation_T": 1.58, "site_moments_μB": {"Eu": 6.75, "N": -0.04}, "list_of_orders": [{"order": "parallel spins", "energy_meV_per_magnetic_atom": 0}, {"order": "spins opposed in 1/4 of the Eu–Eu pairs at 3.23 Å, half at 5.21 Å, none at 5.39 Å and 3/4 at 5.97 Å", "energy_meV_per_magnetic_atom": 16.7}, {"order": "spins opposed in 1/4 of the Eu–Eu pairs at 3.23 Å, half at 5.21 Å, half at 5.39 Å and 1/4 at 5.97 Å", "energy_meV_per_magnetic_atom": 18.3}, {"order": "spins opposed in 1/4 of the Eu–Eu pairs at 3.23 Å, half at 5.21 Å, half at 5.39 Å and 3/4 at 5.97 Å", "energy_meV_per_magnetic_atom": 18.7}, {"order": "spins opposed in all of the Eu–Eu pairs at 3.23 Å, none at 5.21 Å, none at 5.39 Å and all at 5.97 Å", "energy_meV_per_magnetic_atom": 53}]}, "ground_state": {"method": "r²SCAN", "program": "dft", "energy_above_hull_meV_per_atom": 41}, "notes_on_the_results": {"notes": ["By their coarse meshes of k-points, the list's energies can be several meV off.", "Another structure of this formula, one built by analogy with a form of SrSiN₂, in space group P2_1/c, lies 34 meV per atom below the crystal.", "The pairs that N bridges at over 140° are Eu–N–Eu at 5.97 Å (154°).", "This is the lowest state found from eight collinear starts. The list's distances and energies, per Eu, are from rougher runs with fewer k-points, on the structure relaxed from parallel spins. With the two compared states relaxed and with the full k-points, the best other state of short period (spins opposed in 1/4 of the pairs at 3.23 Å, half at 5.21 Å, half at 5.39 Å and 3/4 at 5.97 Å) lies 18.2 meV per Eu higher. An order that turns over less often, as with two layers up and two down, or unevenly, as with one spin in four, lies closer to parallel spins, at +16.7 meV per Eu in the rougher runs, but isn't counted as the best other state. The list leaves out further states, from +30 up."]}}